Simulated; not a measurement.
{"formula": "Mg4PdPt2Au", "space_group": "R-3m", "property": "relaxed structure and formation energy", "method": {"name": "r²SCAN", "program": "our DFT code", "known_error": "On alloys and other crystals with few anions or none in our tests, it missed measured formation enthalpies by 0.05 eV per atom and volumes by 1.5% on average. Its competing phases and elements may have used any of our builds. Put on one zero, their energies agreed within 0.13 meV per atom in nine of ten, but about one magnetic run in fifty ended in another state."}, "notes": ["A learned potential took the relaxation's first steps, and DFT finished it. No distortion of lower symmetry was looked for, except any that an order of spins or orbitals brings, so the crystal may be unstable against one.", "The values with spin–orbit coupling rest on a further run, with no atom moved. All the others leave it out. In our tests on six compounds, our DFT code and VASP differed by 0.01 eV per atom on average in the coupling's effect on the formation energy.", "The hull is built from a list of measured and predicted phases of these elements, in the same method. Most of those were relaxed by a learned potential and then loosely by DFT, which in a few left the potential's cell as it was.", "In our tests the cohesive energies of 22 transition metals missed by 0.4 eV per atom on average, and a compound carries its elements' errors in proportion.", "The states at the Fermi level are averaged over about 0.1 eV.", "A label such as Mg1 counts that element's sites, in the structure's order.", "The formation energy is relative to hcp Mg, fcc Pd (ferromagnetic in r²SCAN, unlike the real metal; the moments lower that metal by about 10 meV per Pd atom), fcc Pt and fcc Au.", "Our list of phases has no other structure of this formula, so none was compared."], "structure": {"cell": {"a": 4.491, "c": 22.006}, "sites": [["Mg", "6c", 0, 0, 0.1234], ["Mg", "6c", 0, 0, 0.3735], ["Pd", "3a", 0, 0, 0], ["Pt", "6c", 0, 0, 0.2503], ["Au", "3b", 0, 0, 0.5]], "relaxed_in": "r²SCAN", "before_relaxation": {"source": "a calculated one from the Alexandria database", "space_group": "R-3m", "cell": {"a": 4.54, "c": 22.14}, "sites": [["Mg", "6c", 0, 0, 0.1234], ["Mg", "6c", 0, 0, 0.3735], ["Pd", "3a", 0, 0, 0], ["Pt", "6c", 0, 0, 0.2503], ["Au", "3b", 0, 0, 0.5]]}}, "values": {"formation_energy_eV_per_atom": -0.775, "energy_above_hull_meV_per_atom": 20, "cohesive_energy_eV_per_atom": 3.99, "band_gap_eV": 0.0, "states_at_fermi_level_per_eV_per_atom": 0.31, "unenhanced_sommerfeld_coefficient_mJ_per_K2_per_mol_of_atoms": 0.73, "density_g_per_cm3": 10.25, "volume_Å3_per_atom": 16.02, "magnetic_order": "none", "formation_energy_with_spin_orbit_eV_per_atom": -0.751, "band_gap_with_spin_orbit_eV": 0.0, "states_at_fermi_level_with_spin_orbit_per_eV_per_atom": 0.33, "dimensions_of_bonding": 3, "is_polar": false, "nearest_neighbours_Å": {"Mg–Pt": 2.71, "Mg–Pd": 2.72, "Mg–Au": 2.76}, "neighbours": {"Mg1": "1 Pd at 2.72 Å, 4 Pt (3 at 2.74 and 1 at 2.79 Å), 3 Au at 2.76 Å and 6 Mg (3 at 3.17 and 3 at 3.22 Å)", "Mg2": "4 Pt (1 at 2.71 and 3 at 2.76 Å), 3 Pd at 2.74 Å, 1 Au at 2.78 Å and 6 Mg (3 at 3.14 and 3 at 3.17 Å)", "Pd": "8 Mg (2 at 2.72 and 6 at 2.74 Å) and 6 Pt at 3.17 Å", "Pt": "8 Mg at 2.71 to 2.79 Å, 3 Pd at 3.17 Å and 3 Au at 3.18 Å", "Au": "8 Mg (6 at 2.76 and 2 at 2.78 Å) and 6 Pt at 3.18 Å"}, "lowest_mixture_of_other_formulas": [{"formula": "Mg2PdPt", "space_group": "I4/mmm", "share_of_atoms": 0.5, "formation_energy_eV_per_atom": -0.829, "structure_is_from": "OQMD"}, {"formula": "MgAu", "space_group": "Pm-3m", "share_of_atoms": 0.25, "formation_energy_eV_per_atom": -0.61, "structure_is_from": "the Materials Project"}, {"formula": "MgPt", "space_group": "P4/mmm", "share_of_atoms": 0.25, "formation_energy_eV_per_atom": -0.912, "structure_is_by_analogy": true}], "energy_above_that_mixture_meV_per_atom": 20}, "notes_on_the_results": {"notes": ["No lower state came from starting with parallel spins."]}, "run_times": {"relaxation_and_ground_state": ["The learned potential PET-MAD, first guess at the structure, which DFT may not use (8 atoms): 10 s on 4 vCPUs (AMD EPYC).", "Our DFT code, r²SCAN single point, 5 runs (8 atoms): from 7 s (256 k-points, light settings) to 15 s (864 k-points) on 4 vCPUs (AMD EPYC), summing to 54 s.", "Our DFT code, r²SCAN relaxation (8 atoms, 338 k-points, 5 steps): 22 s on 4 vCPUs (AMD EPYC).", "Our DFT code, r²SCAN single point with band energies (8 atoms, 392 k-points, bands at 180 k-points): 7 s on 16 vCPUs (AMD EPYC).", "Our DFT code, r²SCAN single point with density of states (8 atoms, 196 k-points, 1,568-point k-mesh for the density of states): 12 s on 4 vCPUs (AMD EPYC).", "Our DFT code, r²SCAN+SOC single point with density of states (8 atoms, 196 k-points, 1,568-point k-mesh for the density of states): 18 s on 16 vCPUs (AMD EPYC).", "Together these used 13 vCPU-minutes."]}}